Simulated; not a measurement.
{"formula": "Mg8Pd2Au", "space_group": "Immm", "property": "relaxed structure and formation energy", "method": {"name": "r²SCAN", "program": "dft", "known_error": "On alloys and other crystals with few anions or none in our tests, it missed measured formation enthalpies by 0.05 eV per atom and volumes by 1.5% on average. Its competing phases and elements may have used any of our builds. Put on one zero, their energies agreed within 0.13 meV per atom in nine of ten, but about one magnetic run in fifty ended in another state."}, "notes": ["A learned potential took the relaxation's first steps, and DFT finished it. No distortion of lower symmetry was looked for, except any that an order of spins or orbitals brings, so the crystal may be unstable against one.", "The values with spin–orbit coupling rest on a further run, with no atom moved. All the others leave it out.", "The hull is built from a list of measured and predicted phases of these elements, in the same method. Most of those were relaxed by a learned potential and then loosely by DFT, which in a few left the potential's cell as it was.", "In our tests the cohesive energies of 22 transition metals missed by 0.4 eV per atom on average, and a compound carries its elements' errors in proportion.", "The states at the Fermi level are averaged over about 0.1 eV.", "A label such as Mg1 counts that element's sites, in the structure's order.", "The formation energy is relative to hcp Mg, fcc Pd (ferromagnetic in r²SCAN, unlike the real metal; the moments lower that metal by about 10 meV per Pd atom) and fcc Au."], "structure": {"cell": {"a": 4.45, "b": 7.346, "c": 12.616}, "sites": [["Mg", "4g", 0, 0.3098, 0], ["Mg", "4i", 0, 0, 0.1453], ["Mg", "8l", 0, 0.2176, 0.341], ["Pd", "4j", 0.5, 0, 0.3088], ["Au", "2b", 0, 0.5, 0.5]], "relaxed_in": "r²SCAN", "before_relaxation": {"source": "a calculated one from the Alexandria database", "space_group": "Immm", "cell": {"a": 4.468, "b": 7.423, "c": 12.694}, "sites": [["Mg", "4g", 0, 0.3107, 0], ["Mg", "4i", 0, 0, 0.1458], ["Mg", "8l", 0, 0.2165, 0.3411], ["Pd", "4j", 0.5, 0, 0.3078], ["Au", "2b", 0, 0.5, 0.5]]}}, "values": {"formation_energy_eV_per_atom": -0.423, "energy_above_hull_meV_per_atom": 32, "cohesive_energy_eV_per_atom": 2.72, "band_gap_eV": 0.0, "states_at_fermi_level_per_eV_per_atom": 0.33, "unenhanced_sommerfeld_coefficient_mJ_per_K2_per_mol_of_atoms": 0.77, "density_g_per_cm3": 4.87, "volume_Å3_per_atom": 18.74, "magnetic_order": "none", "formation_energy_with_spin_orbit_eV_per_atom": -0.426, "band_gap_with_spin_orbit_eV": 0.0, "states_at_fermi_level_with_spin_orbit_per_eV_per_atom": 0.33, "dimensions_of_bonding": 3, "is_polar": false, "nearest_neighbours_Å": {"Mg–Pd": 2.77, "Mg–Au": 2.88}, "neighbours": {"Mg1": "2 Pd at 2.79 Å, 7 Mg (1 at 2.79, 2 at 2.92 and 4 at 3.00 Å) and 2 Au at 3.18 Å", "Mg2": "2 Au at 2.88 Å, 8 Mg (2 at 2.92, 2 at 2.94 and 4 at 3.05 Å) and 2 Pd at 3.03 Å [cuboctahedron]", "Mg3": "3 Pd (2 at 2.77 and 1 at 2.81 Å), 1 Au at 2.89 Å and 8 Mg at 2.94 to 3.23 Å", "Pd": "10 Mg at 2.77 to 3.03 Å", "Au": "12 Mg (4 at 2.88, 4 at 2.89 and 4 at 3.18 Å) [cuboctahedron]"}, "shortest_distances_of_other_pairs_Å": {"Pd–Au": 3.9}, "lowest_mixture_of_other_formulas": [{"formula": "Mg5Pd2", "space_group": "P6_3/mmc", "share_of_atoms": 0.636, "formation_energy_eV_per_atom": -0.468, "structure_is_from": "the Materials Project"}, {"formula": "Mg3Au", "space_group": "P6_3cm", "share_of_atoms": 0.364, "formation_energy_eV_per_atom": -0.434, "structure_is_from": "the Materials Project"}], "energy_above_that_mixture_meV_per_atom": 32}, "notes_on_the_results": {"notes": ["Another structure of this formula, one from Alexandria in space group C2/m, lies 3 meV per atom below the crystal, which counts as a tie, and has nearly the same volume.", "No moments survive from a start with parallel spins."]}, "run_times": {"relaxation_and_ground_state": ["The learned potential PET-MAD, first guess at the structure, which DFT may not use (11 atoms): 27 s on 4 vCPUs (Intel Xeon).", "r²SCAN single point, 3 runs (11 atoms): from 11 s (192 k-points, light settings) to 22 s (192 k-points, spin-polarised, light settings) on 4 vCPUs (Intel Xeon), summing to 48 s.", "r²SCAN single point (11 atoms, 480 k-points): 8 s on 16 vCPUs (AMD EPYC).", "r²SCAN relaxation, 2 runs (11 atoms): 11 s (192 k-points, 7 steps) and 14 s (480 k-points, 5 steps) on 16 vCPUs (AMD EPYC).", "r²SCAN single point with band energies (11 atoms, 240 k-points, bands at 193 k-points): 9 s on 16 vCPUs (AMD EPYC).", "r²SCAN single point with density of states (11 atoms, 135 k-points, 1,080-point k-mesh for the density of states): 10 s on 16 vCPUs (AMD EPYC).", "r²SCAN+SOC single point with density of states (11 atoms, 135 k-points, 1,080-point k-mesh for the density of states): 25 s on 16 vCPUs (AMD EPYC).", "Together these used 26 vCPU-minutes."]}}